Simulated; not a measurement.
{"formula": "CsIO3", "space_group": "R3m", "property": "second-order optical susceptibility", "method": {"name": "r²SCAN perturbation theory to third order, for the electrons at low frequency with the ions held", "program": "The DFT code, with our own scripts for the figures over directions", "known_error": "In our tests on 17 crystals with gaps over 1.5 eV in r²SCAN, a main entry was typically 15% from the one measured with infrared light and at worst 3 times it, in NaNO₂, and small entries were far rougher."}, "notes": ["The response has local fields but no excitons, and keeps r²SCAN's own gap, which is about 3.5 eV on its k-mesh, though a mesh can miss the band edges.", "d is half of χ⁽²⁾, in Voigt's notation with x along a and z along c. Symmetry, and Kleinman's at low frequency, gives the entries that aren't listed, and all change sign in the inverted crystal.", "A powder's d is Kurtz and Perry's root mean square over orientations, which ignores phase matching. The largest d is a size, without its sign.", "Miller's ratio is the powder's d over the cube of the mean linear susceptibility.", "A direction in square brackets is a lattice vector's.", "The values leave out spin–orbit coupling.", "The remaining notes are on the crystal's structure and ground state.", "The gap in r²SCAN is typically 20 to 30% too narrow, by our tests.", "With spin–orbit coupling a gap in r²SCAN is usually too narrow, so it needn't be nearer the real one than the gap without."], "values": {"powder_d_pm_per_V": 5.73, "largest_d_with_pump_and_harmonic_polarised_alike_pm_per_V": 7.75, "light_polarised_for_that_d": "along [1 −1 −1]", "d_pm_per_V": {"d31": 4.57, "d33": 4.42, "d22": -2.99}, "refractive_indices_for_light_polarised": {"across c": 1.824, "along c": 1.709}, "miller_ratio_pm_per_V": 0.545}, "structure": {"cell": {"a": 6.632, "c": 8.122}, "sites": [["Cs", "3a", 0, 0, 0], ["I", "3a", 0, 0, 0.4823], ["O", "9b", 0.1399, 0.8601, 0.3787]], "relaxed_in": "r²SCAN", "starting_structure": "a calculated one from the Open Quantum Materials Database"}, "ground_state": {"method": "r²SCAN", "program": "dft", "energy_above_hull_meV_per_atom": 0, "magnetic_order": "none"}, "run_times": {"this_property": ["r²SCAN DFPT Raman tensors and χ⁽²⁾ with their ground state (5 atoms, 4×4×4 k-mesh, 6×6×6 k-mesh for the density and further k-points of its own for the field's response): 31 s on 16 vCPUs (AMD EPYC)."]}}